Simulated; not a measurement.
{"formula": "MgSnF4", "space_group": "P-1", "property": "band gap", "method": {"name": "HSE06, without phonons or spin–orbit coupling, but for the values that name the coupling", "program": "dft", "known_error": "In our tests on ten ionic halides to which it gave 4 to 6 eV, HSE06 was 1.1 to 2.6 eV narrower than the measured band gap."}, "notes": ["HSE06's band edges were sought on its k-mesh, at points where the ground state's bands lie at or near their edges, and where its own levels pointed to a narrower gap. So a place that symmetry doesn't fix is usually taken from those bands, and is only rough.", "The change that spin–orbit coupling makes to the gap is from HSE06 made self-consistent with it.", "Coordinates of k are in the reciprocal axes of the conventional cell."], "caution": "The crystal's structure or ground state is in some doubt; see the notes after the results.", "values": {"band_gap_eV": 4.67, "gap_type": "indirect", "valence_top_at": "Γ", "conduction_bottom_at": "near k = (−0.4, 0.3, 0.31)", "least_direct_gap_eV": 4.84, "least_direct_gap_at": "Γ", "band_gap_with_spin_orbit_eV": 4.64, "least_direct_gap_with_spin_orbit_eV": 4.8}, "structure": {"cell": {"a": 4.967, "b": 5.423, "c": 6.6, "alpha": 73.39, "beta": 71.06, "gamma": 89.87}, "sites": [["Mg", "1a", 0, 0, 0], ["Mg", "1e", 0.5, 0.5, 0], ["Sn", "2i", 0.231, 0.7337, 0.5722], ["F", "2i", 0.0183, 0.9669, 0.3066], ["F", "2i", 0.1864, 0.4475, 0.298], ["F", "2i", 0.2425, 0.3382, 0.8856], ["F", "2i", 0.3367, 0.8193, 0.8846]], "relaxed_in": "r²SCAN", "starting_structure": "a calculated one from the Alexandria database"}, "ground_state": {"method": "r²SCAN", "program": "dft", "energy_above_hull_meV_per_atom": 25, "band_gap_eV": 4.05, "band_gap_with_spin_orbit_eV": 4.02, "magnetic_order": "none"}, "notes_on_the_results": {"notes": ["The remaining notes are on the crystal's structure and ground state.", "Learned potentials relaxed some other structures of this formula and put them higher, and DFT didn't calculate them, so one may still be lower."]}, "run_times": {"this_property": ["HSE06 single point with band energies, 2 runs (12 atoms, 36 k-points): 16 s (bands at 5 k-points) and 17 s (bands at 1 k-point) on 16 vCPUs (AMD EPYC).", "HSE06+SOC single point with band energies (12 atoms, 36 k-points, bands at 1 k-point): 79 s on 16 vCPUs (AMD EPYC).", "Together these used 30 vCPU-minutes."]}}